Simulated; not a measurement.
{"material": "amorphous SiO₂/largely crystalline HfO₂ with an oxide layer of Bi", "family": "dipole layers between amorphous silica and largely crystalline hafnia", "design": {"dopant": "Bi", "codopant": null, "share": 50}, "added_cations_1e14_per_cm2": {"Bi": 7.26}, "method": "Learned potentials made this structure. NEP89 quenched the two films, and PET-MAD relaxed them, and then, with every mass set to 25 u, melted the middle of the stack at 5000 K, held it at 3200 K for 4.5 ps, cooled it to 1400 K in 9 ps and then to 100 K, and relaxed it. r²SCAN at 500 eV (PAW, Γ point, dipole correction) then relaxed it for up to 12 steps, towards 0.12 eV/Å. Atoms tagged 0 stayed where the potentials put them, and those tagged 2 moved as one body. The undoped stacks' and crystalline oxides' values were calculated beforehand in the DFT code, with the same PAW files. A threshold shift is the vacuum step of a blank, which is the same stack with a layer of HfO₂, less this stack's.", "check_against_measurements": "This method missed its check: for six elements, differences between mean shifts were 0.32 V off, where 0.25 was allowed and predicting no change gives 0.44. That supports a large change's direction, and not its size. The other quantities are unchecked. No measured shift was compared for Bi.", "limits": "There is no silicon channel, gate metal or fixed charge, and the layer was put at the interface by hand. The potentials have no explicit long-range electrostatics. PET-MAD's energies favour large dipoles more than r²SCAN's do, so it probably exaggerates differences between layers. The slab's free faces can set its gap. The melt's height is fixed by an assumed volume for each oxide, which the added thickness mostly repeats.", "note": "This is one small glass. Its step scatters from glass to glass by 0.6 to 1.2 V, depending on the layer, so only the mean of many is a prediction. A state's shares are as the DFT code divides it among the atoms, and another division would give other shares.", "zero_of_the_shifts": "The blank only adds HfO₂ to HfO₂, which should shift nothing, yet its vacuum step lies 0.26 ± 0.05 V from that of the stack with no layer, for an unknown cause. So the zero of these shifts is unsure by about that much, and those from the blank were mostly more negative than the measured ones.", "threshold_shift_of_all_cells_V": {"mean": -0.673, "standard_error": 0.064, "cells": 128, "mean_from_the_stack_with_no_layer": -0.408}, "r2SCAN": {"vacuum_step_hafnia_less_silica_eV": -0.599, "slab_gap_eV": 3.179, "highest_filled_state_shares": {"Si": 0.0, "O": 0.83, "Hf": 0.02, "Bi": 0.15}, "lowest_empty_state_shares": {"Si": 0.01, "O": 0.46, "Hf": 0.03, "Bi": 0.51}, "threshold_shift_V": -0.797, "largest_force_left_eV_per_angstrom": 0.066, "dopants": {"Bi": {"effective_coordination_number": 3.98, "oxygen_bond_angstrom": 2.202, "share_of_its_oxygens_on_Si": 0.0, "share_of_its_oxygens_on_Hf": 0.83}}, "Si_O_Si_bridges": 47, "oxygens_on_one_Si": 2, "O_O_bonds": 0}, "structure_from_the_learned_potentials": {"cell_angstrom": [10.5, 10.5, 30.0], "elements": "Si O O Si O O O O O O O O O O Si O O O O Si O Si O Si O O O Si O O Si O Si Si O O O O O Si O O Si Si Si Si Si O O O O O O Si Si O O O Si Si Si Si O O O O O O Si Si O O O O Hf O O Hf Hf O O Hf O O O O O Hf Hf O O Hf Hf O O Hf O O O O O Hf O O O Hf Hf Hf O O Hf O O O Hf O O O O O O O O Hf O Hf Hf Hf Hf O O O O O O O O Hf Hf Hf Hf O O O O Bi O O O Bi O Bi O O Bi Bi O O O O Bi Bi Bi O", "tags": "10011111001101001000000010101101100110010001010000011001001111001111100122122122222111111222112121112121222112121222112211221121211122121222111111111111111111111111", "positions_angstrom": [[5.573, 5.075, 10.024], [6.033, 1.217, 6.468], [3.886, 8.082, 8.784], [4.527, 3.811, 12.456], [1.288, 1.157, 12.002], [0.582, 6.375, 12.011], [10.354, 0.226, 9.975], [7.036, 4.497, 10.385], [4.447, 2.524, 8.194], [1.002, 2.716, 5.431], [5.546, 2.877, 13.209], [7.834, 2.071, 11.442], [8.086, 0.843, 8.154], [1.466, 7.798, 9.894], [3.244, 1.565, 8.724], [6.092, 9.52, 8.0], [1.086, 3.737, 11.327], [9.304, 9.105, 8.203], [6.905, 5.936, 6.196], [1.547, 9.244, 6.035], [5.449, 5.414, 8.447], [9.769, 4.477, 8.664], [0.288, 3.91, 7.563], [2.596, 6.413, 6.158], [6.796, 10.35, 12.629], [10.462, 9.365, 5.756], [7.942, 10.086, 10.367], [6.982, 0.121, 7.17], [4.47, 5.405, 12.986], [4.613, 4.014, 10.804], [2.14, 1.703, 6.046], [9.913, 10.284, 16.384], [4.523, 6.807, 12.145], [4.805, 9.402, 8.971], [7.857, 9.764, 6.102], [9.082, 3.25, 9.467], [2.988, 7.369, 12.003], [8.753, 5.523, 7.973], [1.642, 5.239, 5.56], [2.077, 2.477, 11.532], [5.622, 3.816, 6.295], [9.032, 7.354, 6.139], [8.516, 5.862, 6.409], [7.958, 0.471, 11.725], [4.952, 2.414, 6.644], [0.264, 0.022, 11.561], [9.152, 8.893, 6.567], [4.192, 6.049, 6.138], [2.104, 0.169, 5.494], [2.278, 7.878, 5.453], [9.487, 4.816, 5.548], [2.804, 2.01, 10.182], [0.842, 9.047, 11.996], [5.515, 5.344, 6.811], [2.284, 7.912, 8.535], [5.114, 9.604, 10.604], [2.138, 6.531, 7.713], [2.01, 1.713, 7.682], [8.971, 10.363, 9.146], [1.492, 7.64, 11.484], [0.098, 5.003, 11.265], [8.22, 3.518, 10.83], [3.814, 0.082, 8.562], [1.738, 9.137, 7.638], [0.025, 5.424, 9.725], [9.402, 0.214, 12.452], [5.272, 6.502, 10.74], [4.429, 0.016, 13.245], [5.328, 9.645, 12.251], [0.465, 4.179, 5.973], [3.65, 2.209, 5.696], [5.326, 8.073, 12.772], [7.255, 10.13, 24.503], [2.007, 3.119, 24.52], [7.284, 8.276, 20.358], [2.007, 10.123, 24.508], [4.45, 6.616, 24.569], [2.198, 8.263, 20.454], [5.879, 3.119, 23.028], [9.694, 3.123, 24.566], [7.254, 3.126, 24.496], [0.634, 10.124, 23.036], [9.696, 6.626, 24.56], [9.447, 4.282, 14.871], [1.249, 10.123, 20.802], [9.0, 8.523, 19.245], [0.796, 3.153, 20.924], [1.89, 6.202, 17.31], [7.314, 4.912, 20.395], [2.006, 6.626, 24.518], [4.45, 3.114, 24.564], [0.636, 3.125, 23.045], [2.169, 4.905, 20.412], [0.906, 2.337, 14.609], [10.019, 4.874, 22.751], [4.876, 10.102, 18.23], [2.043, 8.371, 22.556], [1.618, 7.522, 15.711], [6.525, 10.105, 20.897], [3.675, 1.001, 19.224], [7.291, 8.373, 22.551], [9.957, 6.631, 19.297], [10.018, 8.375, 22.745], [0.772, 6.613, 20.953], [2.046, 4.876, 22.563], [8.549, 8.374, 24.133], [3.299, 1.366, 24.141], [7.298, 1.44, 20.349], [3.858, 8.79, 19.574], [7.293, 4.881, 22.547], [2.141, 1.517, 20.383], [4.45, 10.116, 24.567], [8.496, 6.579, 20.718], [9.696, 10.124, 24.559], [8.546, 1.374, 24.13], [7.29, 1.374, 22.545], [0.989, 1.78, 18.766], [5.968, 5.129, 18.874], [10.018, 1.377, 22.746], [4.763, 1.367, 22.745], [1.228, 7.703, 18.746], [6.965, 2.14, 15.464], [4.768, 4.87, 22.754], [3.298, 8.366, 24.142], [6.019, 3.102, 20.763], [4.671, 6.759, 19.08], [8.546, 4.874, 24.133], [5.35, 1.329, 14.692], [5.88, 10.12, 23.034], [3.315, 3.24, 20.478], [9.267, 3.069, 17.218], [6.132, 8.327, 18.679], [2.043, 1.379, 22.557], [4.766, 8.368, 22.751], [8.496, 3.182, 20.578], [7.256, 6.625, 24.512], [6.183, 1.21, 18.7], [0.637, 6.624, 23.042], [5.885, 6.62, 23.039], [3.302, 4.867, 24.147], [9.964, 3.121, 19.195], [0.739, 4.897, 18.952], [6.008, 6.704, 20.878], [1.813, 4.555, 16.258], [3.351, 6.567, 20.693], [2.042, 1.341, 16.201], [3.249, 5.203, 18.641], [3.071, 9.894, 17.192], [9.176, 4.423, 11.816], [4.737, 3.087, 18.838], [8.719, 4.956, 18.868], [10.359, 10.112, 18.53], [3.867, 2.148, 15.61], [5.37, 10.263, 16.173], [1.045, 4.366, 14.387], [9.042, 1.998, 15.348], [3.069, 3.076, 12.646], [9.027, 1.072, 19.36], [10.047, 6.43, 17.138], [3.793, 7.153, 17.22], [3.634, 8.699, 15.549], [0.186, 8.892, 14.95], [8.483, 5.091, 16.63], [1.858, 10.108, 14.793]]}, "structure_after_r2SCAN": {"cell_angstrom": [10.5, 10.5, 30.0], "elements": "Si O O Si O O O O O O O O O O Si O O O O Si O Si O Si O O O Si O O Si O Si Si O O O O O Si O O Si Si Si Si Si O O O O O O Si Si O O O Si Si Si Si O O O O O O Si Si O O O O Hf O O Hf Hf O O Hf O O O O O Hf Hf O O Hf Hf O O Hf O O O O O Hf O O O Hf Hf Hf O O Hf O O O Hf O O O O O O O O Hf O Hf Hf Hf Hf O O O O O O O O Hf Hf Hf Hf O O O O Bi O O O Bi O Bi O O Bi Bi O O O O Bi Bi Bi O", "tags": "10011111001101001000000010101101100110010001010000011001001111001111100122122122222111111222112121112121222112121222112211221121211122121222111111111111111111111111", "positions_angstrom": [[5.575, 5.107, 10.043], [6.033, 1.217, 6.468], [3.886, 8.082, 8.784], [4.493, 3.858, 12.496], [1.214, 1.261, 12.005], [0.552, 6.443, 11.965], [10.332, 0.261, 9.979], [7.064, 4.58, 10.404], [4.447, 2.524, 8.194], [1.002, 2.716, 5.431], [5.466, 2.934, 13.328], [7.771, 2.112, 11.426], [8.086, 0.843, 8.154], [1.457, 7.842, 9.887], [3.244, 1.565, 8.724], [6.092, 9.52, 8.0], [1.157, 3.825, 11.22], [9.304, 9.105, 8.203], [6.905, 5.936, 6.196], [1.547, 9.244, 6.035], [5.449, 5.414, 8.447], [9.769, 4.477, 8.664], [0.288, 3.91, 7.563], [2.596, 6.413, 6.158], [6.741, 10.374, 12.601], [10.462, 9.365, 5.756], [7.918, 10.107, 10.354], [6.982, 0.121, 7.17], [4.433, 5.459, 12.991], [4.654, 4.023, 10.839], [2.14, 1.703, 6.046], [9.154, 10.697, 16.277], [4.488, 6.859, 12.153], [4.805, 9.402, 8.971], [7.857, 9.764, 6.102], [9.068, 3.26, 9.463], [2.961, 7.436, 11.998], [8.753, 5.523, 7.973], [1.642, 5.239, 5.56], [2.07, 2.53, 11.515], [5.622, 3.816, 6.295], [9.032, 7.354, 6.139], [8.516, 5.862, 6.409], [7.898, 0.506, 11.704], [4.952, 2.414, 6.644], [0.23, 0.089, 11.576], [9.152, 8.893, 6.567], [4.192, 6.049, 6.138], [2.104, 0.169, 5.494], [2.278, 7.878, 5.453], [9.487, 4.816, 5.548], [2.808, 1.994, 10.187], [0.813, 9.114, 11.989], [5.515, 5.344, 6.811], [2.284, 7.912, 8.535], [5.093, 9.615, 10.599], [2.138, 6.531, 7.713], [2.01, 1.713, 7.682], [8.967, 10.366, 9.149], [1.467, 7.711, 11.48], [0.127, 5.05, 11.228], [8.216, 3.551, 10.829], [3.814, 0.082, 8.562], [1.738, 9.137, 7.638], [0.006, 5.464, 9.693], [9.341, 0.254, 12.435], [5.23, 6.531, 10.744], [4.297, 0.067, 13.167], [5.268, 9.686, 12.252], [0.465, 4.179, 5.973], [3.65, 2.209, 5.696], [5.295, 8.118, 12.785], [6.277, 10.424, 24.478], [1.029, 3.413, 24.495], [6.37, 8.561, 20.352], [1.029, 10.417, 24.483], [3.472, 6.91, 24.544], [1.251, 8.54, 20.442], [4.901, 3.413, 23.004], [8.716, 3.417, 24.541], [6.276, 3.42, 24.472], [-0.344, 10.418, 23.012], [8.718, 6.92, 24.535], [8.726, 4.607, 14.79], [0.276, 10.405, 20.746], [8.087, 8.823, 19.237], [-0.162, 3.44, 20.891], [0.988, 6.49, 17.288], [6.387, 5.194, 20.361], [1.028, 6.92, 24.494], [3.472, 3.408, 24.539], [-0.342, 3.419, 23.02], [1.212, 5.195, 20.41], [0.213, 2.545, 14.572], [9.041, 5.168, 22.726], [4.009, 10.352, 18.299], [1.065, 8.665, 22.532], [0.799, 7.789, 15.666], [5.567, 10.394, 20.849], [2.75, 1.236, 19.272], [6.313, 8.667, 22.527], [9.014, 6.919, 19.252], [9.04, 8.669, 22.72], [-0.19, 6.91, 20.92], [1.068, 5.17, 22.539], [7.571, 8.668, 24.109], [2.321, 1.66, 24.117], [6.364, 1.733, 20.333], [2.932, 9.048, 19.581], [6.315, 5.175, 22.523], [1.204, 1.798, 20.371], [3.472, 10.41, 24.542], [7.562, 6.85, 20.685], [8.718, 10.418, 24.535], [7.568, 1.668, 24.106], [6.312, 1.668, 22.52], [0.069, 2.048, 18.74], [5.008, 5.378, 18.875], [9.04, 1.671, 22.722], [3.785, 1.661, 22.72], [0.315, 7.986, 18.716], [6.289, 2.104, 15.805], [3.79, 5.164, 22.729], [2.32, 8.66, 24.117], [5.072, 3.382, 20.739], [3.738, 7.037, 19.117], [7.568, 5.168, 24.109], [4.79, 1.4, 14.782], [4.902, 10.414, 23.009], [2.368, 3.529, 20.469], [8.51, 3.352, 17.125], [5.222, 8.588, 18.686], [1.065, 1.672, 22.532], [3.788, 8.662, 22.726], [7.558, 3.478, 20.539], [6.278, 6.919, 24.488], [5.252, 1.514, 18.692], [-0.341, 6.918, 23.017], [4.907, 6.914, 23.014], [2.324, 5.161, 24.122], [9.042, 3.416, 19.158], [-0.198, 5.18, 18.927], [5.075, 6.995, 20.856], [1.011, 4.816, 16.267], [2.401, 6.855, 20.722], [1.366, 1.595, 16.173], [2.309, 5.511, 18.662], [2.281, 10.143, 17.163], [9.226, 4.417, 11.799], [3.8, 3.381, 18.836], [7.775, 5.237, 18.795], [9.441, 10.441, 18.497], [3.224, 2.272, 15.486], [4.607, 10.352, 16.215], [0.305, 4.576, 14.379], [8.295, 2.213, 15.286], [3.046, 3.101, 12.645], [8.092, 1.368, 19.32], [9.179, 6.717, 17.095], [2.929, 7.406, 17.21], [2.911, 8.9, 15.574], [-0.545, 9.22, 14.887], [7.69, 5.332, 16.515], [1.16, 10.378, 14.77]]}, "run_times": ["melt and quench of 2 cells with the learned potential PET-MAD, 64 runs (164 atoms): 2,056 to 6,137 s each on 4 vCPUs (AMD EPYC, Intel Xeon).", "r²SCAN relaxation, 128 runs (164 atoms): 102 to 1,683 s each on 16 vCPUs (AMD EPYC, Intel Xeon).", "HSE06 single point, 4 runs (164 atoms): 392 to 1,036 s each on 16 vCPUs (AMD EPYC, Intel Xeon)."]}